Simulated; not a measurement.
{"material": "Ru₂Si on AlP(110)", "family": "semiconductors under one contact", "design": {"semiconductor": "AlP", "face": "(110)", "contact": "Ru2Si"}, "name": "Ru₂Si on AlP(110)", "semiconductor": "AlP", "semiconductor_face": "(110)", "contact": "Ru2Si", "contact_structure": "Co₂Si type", "contact_space_group": "Pnma", "spin": "none, so any magnetic order is left out", "terminating_element": null, "segregated_element": null, "method": "Periodic cells of alternating semiconductor and contact, each with two interfaces and its own orientation of the contact, which takes the strain. The learned potential PET-MAD chose each cell's endings and arrangement. Our DFT code then relaxed all but the semiconductor's middle in r²SCAN (PAW, 480 eV). A barrier joins r²SCAN's Fermi level to the bulk's HSE06 band edges through the electrostatic potential in that middle, with spin–orbit coupling in the valence edge. It and the interface energy are means of the cell's two interfaces. The interface energy is against the bulk semiconductor and the strained contact, whose strain energy is the learned potential's, at the chemical potentials given, which are in the middle of any range that is left free, and against the pure element for any added atoms. That with no reservoir has each cell at the potentials that favour it least, of those that the two crystals allow. A relaxation has settled once its forces are under 0.12 eV/Å and the next step promises under 0.03 eV, or once they are under 0.35 eV/Å and two steps have gained under 0.03 eV.", "check_against_measurements": {"summary": "The calculated electron barriers were compared with 84 published values, for cleanly laid metals and a few silicides on 16 semiconductors, and their difference between two semiconductors under one contact was 0.42 eV off (root mean square), or 0.38 eV without two partly finished cases. Diamond, SiC, GaN and ZnO were then set aside, as their barriers had been 0.6 to 1.2 eV off in separate checks of changing the contact, and on the other eleven it was 0.30 eV off, against 0.58 eV for predicting none, with barriers that were 0.16 eV too low on average, and nearly 0.4 eV on ZnS, ZnTe and CdTe. The difference between two contacts on one III–V crystal was worse than predicting none, and so was that between two nitrides or other such compounds on Si or Ge. On Ge, counting a later comparison, six of the seven contacts that were calculated under 0.35 eV measure 0.49 to 0.60. The ordered alloys, InAs, GaSb, AlSb, AlP, BP, BAs, BeTe, CdSe, the polar faces of CdS, compound contacts on any of these but Si and Ge, hole barriers, interface energies and the effect of changing the face are unchecked.", "properties": {"electron barrier": {"bar": "missed, with an error in a change of 0.42 eV, against a bar of 0.40 and 1.50 for predicting no change, once two partly finished cases are counted", "least_change_taken_as_resolved": "0.45 eV"}}, "failed": {"a barrier's change between two contacts on one III–V crystal": "an error in a change of 0.22 eV, against a bar of 0.40 and 0.17 for predicting no change", "a barrier's change between two nitrides or other such compounds on Si or Ge": "an error in a change of 0.36 eV, against a bar of 0.40 and 0.26 for predicting no change"}}, "notes": ["with one cell, the barrier is that of the arrangement found, and another search could give a different one", "every interface is clean and at 0 K; the search lets the outer 3 to 4 Å of each crystal mix, which for a reactive metal can take up most or all of the contact, as that may be only 11 Å thick", "the search is short and can miss the lowest arrangement, and the barriers have no image lowering or band bending", "the k-mesh is shifted to leave out the zone's centre, so states at a band's very edge aren't sampled; a negative barrier means that the Fermi level lies in the band, and its size is rough", "VASP supplied the band edges' small steps from the k-mesh to the true extrema, and the spin–orbit shift"], "electron_barrier_eV": 0.53, "hole_barrier_eV": 1.72, "hse06_band_gap_eV": 2.26, "interface_energy_J_per_m2": 0.42, "interface_energy_with_no_reservoir_J_per_m2": 0.42, "values_are": "means over the cells", "cells_without_a_result": 0, "barrier_standard_error_eV": 0.16, "barrier_standard_error_is": "from the difference between a cell's two interfaces", "chemical_potentials_against_the_elements_eV": {"Al": -0.75, "P": -0.75, "Ru": -0.3, "Si": -0.6}, "cells": [{"contact_face": "(001)", "contact_strains_percent": [4.0, -3.4], "area_angstrom2": 42.3, "formula": "Al26P26Ru40Si20", "electron_barrier_eV": 0.53, "hole_barrier_eV": 1.72, "interface_energy_J_per_m2": 0.42, "rough_electron_barriers_at_the_semiconductors_upper_and_lower_faces_from_the_field_in_its_middle_eV": [0.37, 0.7], "k_mesh": [4, 4, 1], "largest_force_eV_per_angstrom": 0.099, "relaxation_settled": true, "thickest_mixed_layer_angstrom": 0.2, "contact_atoms": 60, "contact_atoms_over_3.6_angstrom_from_the_semiconductors": 40, "structure_from_the_learned_potential": {"lattice_angstrom": [[3.869, 5.472, 0.0], [-3.869, 5.472, 0.0], [1.905, -1.916, 42.853]], "species": ["Ru", "Ru", "Si", "Si", "Ru", "Ru", "Ru", "Ru", "Si", "Si", "Ru", "Ru", "Al", "Al", "P", "P", "P", "P", "Al", "Al", "Al", "Al", "P", "P", "Al", "P", "Al", "P", "Al", "P", "Al", "P", "Al", "P", "Al", "P", "Al", "P", "Al", "P", "Al", "P", "Al", "P", "Al", "P", "Al", "P", "Al", "P", "Al", "P", "P", "P", "Al", "Al", "Al", "Al", "P", "P", "P", "P", "Ru", "Ru", "Al", "Al", "Si", "Si", "Ru", "Ru", "Ru", "Ru", "Si", "Si", "Ru", "Ru", "Ru", "Ru", "Si", "Si", "Ru", "Ru", "Ru", "Ru", "Si", "Si", "Ru", "Ru", "Ru", "Ru", "Si", "Si", "Ru", "Ru", "Ru", "Ru", "Si", "Si", "Ru", "Ru", "Ru", "Ru", "Si", "Si", "Ru", "Ru", "Ru", "Ru", "Si", "Si", "Ru", "Ru"], "cartesian_positions_angstrom": [[-0.13, 10.452, -15.551], [0.158, 4.98, -15.549], [1.948, 3.431, -15.01], [-1.921, 4.017, -14.628], [1.949, 7.077, -14.845], [-1.922, 6.561, -14.537], [-0.029, 8.431, -13.434], [0.055, 2.962, -13.432], [0.046, 0.643, -13.336], [-0.02, 6.113, -13.336], [1.949, 4.969, -13.172], [-1.919, 4.773, -12.358], [1.947, 7.538, -12.094], [-1.922, 7.535, -12.024], [0.274, 4.367, -11.648], [-0.243, 9.839, -11.649], [1.942, 6.898, -9.742], [-1.928, 6.848, -9.724], [-0.025, 10.968, -9.578], [0.037, 5.496, -9.58], [1.94, 8.219, -7.773], [-1.93, 8.213, -7.751], [0.004, 9.569, -7.706], [0.007, 4.098, -7.708], [-3.868, 5.483, -5.782], [-1.932, 6.84, -5.818], [0.004, 5.483, -5.782], [1.938, 6.849, -5.828], [1.935, 2.736, -3.869], [0.0, 9.576, -3.869], [1.935, 8.208, -3.869], [0.0, 4.104, -3.869], [-3.869, 5.472, -1.935], [-1.935, 6.84, -1.935], [0.0, 5.472, -1.935], [1.935, 6.84, -1.935], [1.935, 2.736, 0.0], [0.0, 9.576, 0.0], [-1.935, 2.736, 0.0], [0.0, 4.104, 0.0], [-3.869, 5.472, 1.935], [-1.935, 6.84, 1.935], [0.0, 5.472, 1.935], [1.935, 6.84, 1.935], [-1.935, 8.208, 3.869], [0.0, 9.576, 3.869], [-1.935, 2.736, 3.869], [0.0, 4.104, 3.869], [-3.873, 5.48, 5.769], [-1.938, 6.849, 5.85], [-0.004, 5.481, 5.77], [1.931, 6.849, 5.851], [-0.006, 9.584, 7.696], [-0.006, 4.114, 7.699], [1.929, 8.22, 7.796], [-1.942, 8.22, 7.796], [-0.009, 11.06, 9.528], [-0.009, 5.595, 9.528], [1.927, 6.958, 9.903], [-1.947, 6.958, 9.903], [-0.014, 9.43, 11.218], [-0.013, 3.969, 11.22], [-1.951, 8.326, 11.926], [1.922, 8.328, 11.926], [-1.946, 5.618, 12.103], [1.918, 5.619, 12.102], [-0.017, 1.947, 13.399], [-0.017, 7.43, 13.375], [-0.016, 4.512, 13.462], [-0.018, 9.998, 13.449], [-1.946, 6.55, 14.377], [1.911, 6.551, 14.376], [1.92, 4.159, 14.901], [-1.949, 4.158, 14.9], [-0.015, 2.766, 15.65], [-0.015, 8.245, 15.622], [-0.019, 10.953, 16.145], [-0.017, 5.484, 16.155], [-1.955, 6.784, 16.878], [1.923, 6.786, 16.877], [-1.948, 3.765, 17.308], [1.913, 3.764, 17.308], [-0.016, 1.921, 18.234], [-0.016, 7.454, 18.176], [-0.017, 9.962, 18.481], [-0.017, 4.412, 18.523], [-1.913, 5.73, 19.274], [1.879, 5.73, 19.273], [-1.98, 2.985, 19.894], [1.948, 2.984, 19.896], [-0.017, 1.802, 20.723], [-0.018, 7.1, 20.596], [-0.015, 10.262, 20.91], [-0.015, 4.661, 21.009], [-1.937, 6.493, 21.895], [1.901, 6.494, 21.893], [-1.964, 4.046, 22.198], [1.934, 4.048, 22.2], [-0.017, 2.75, 23.03], [-0.016, 8.233, 22.896], [-0.018, 10.944, 23.534], [-0.015, 5.516, 23.644], [-1.986, 6.789, 24.33], [1.954, 6.794, 24.328], [-1.94, 3.76, 24.638], [1.904, 3.755, 24.636], [-0.017, 1.785, 25.762], [-0.016, 7.601, 25.472], [-0.019, 10.026, 25.778], [-0.016, 4.18, 25.948], [-1.764, 5.751, 26.6], [1.73, 5.751, 26.598]]}, "structure_relaxed_in_r2scan": {"lattice_angstrom": [[3.869, 5.472, 0.0], [-3.869, 5.472, 0.0], [1.938, -2.078, 42.988]], "species": ["Ru", "Ru", "Si", "Si", "Ru", "Ru", "Ru", "Ru", "Si", "Si", "Ru", "Ru", "Al", "Al", "P", "P", "P", "P", "Al", "Al", "Al", "Al", "P", "P", "Al", "P", "Al", "P", "Al", "P", "Al", "P", "Al", "P", "Al", "P", "Al", "P", "Al", "P", "Al", "P", "Al", "P", "Al", "P", "Al", "P", "Al", "P", "Al", "P", "P", "P", "Al", "Al", "Al", "Al", "P", "P", "P", "P", "Ru", "Ru", "Al", "Al", "Si", "Si", "Ru", "Ru", "Ru", "Ru", "Si", "Si", "Ru", "Ru", "Ru", "Ru", "Si", "Si", "Ru", "Ru", "Ru", "Ru", "Si", "Si", "Ru", "Ru", "Ru", "Ru", "Si", "Si", "Ru", "Ru", "Ru", "Ru", "Si", "Si", "Ru", "Ru", "Ru", "Ru", "Si", "Si", "Ru", "Ru", "Ru", "Ru", "Si", "Si", "Ru", "Ru"], "cartesian_positions_angstrom": [[0.004, 10.389, -15.6], [-0.011, 4.918, -15.6], [1.931, 3.55, -15.029], [-1.938, 3.53, -15.043], [1.931, 6.726, -14.704], [-1.938, 6.741, -14.708], [-0.004, 8.348, -13.432], [-0.003, 2.876, -13.432], [-0.004, 0.603, -13.46], [-0.002, 6.075, -13.46], [1.931, 4.744, -12.947], [-1.938, 4.751, -12.977], [1.931, 7.399, -12.097], [-1.938, 7.402, -12.093], [-0.014, 4.372, -11.685], [0.007, 9.844, -11.685], [1.933, 6.858, -9.737], [-1.937, 6.858, -9.735], [-0.001, 10.959, -9.574], [-0.003, 5.488, -9.574], [1.933, 8.202, -7.777], [-1.936, 8.207, -7.78], [0.0, 9.555, -7.7], [-0.003, 4.082, -7.701], [-3.867, 5.477, -5.794], [-1.935, 6.85, -5.821], [-0.004, 5.476, -5.794], [1.933, 6.842, -5.817], [1.935, 2.736, -3.869], [0.0, 9.576, -3.869], [1.935, 8.208, -3.869], [0.0, 4.104, -3.869], [-3.869, 5.472, -1.935], [-1.935, 6.84, -1.935], [0.0, 5.472, -1.935], [1.935, 6.84, -1.935], [1.935, 2.736, 0.0], [0.0, 9.576, 0.0], [-1.935, 2.736, 0.0], [0.0, 4.104, 0.0], [-3.869, 5.472, 1.935], [-1.935, 6.84, 1.935], [0.0, 5.472, 1.935], [1.935, 6.84, 1.935], [-1.935, 8.208, 3.869], [0.0, 9.576, 3.869], [-1.935, 2.736, 3.869], [0.0, 4.104, 3.869], [-3.869, 5.481, 5.778], [-1.934, 6.852, 5.842], [0.0, 5.481, 5.779], [1.935, 6.851, 5.842], [0.0, 9.576, 7.689], [-0.0, 4.104, 7.69], [1.935, 8.213, 7.813], [-1.934, 8.213, 7.813], [0.0, 11.024, 9.534], [0.0, 5.554, 9.534], [1.935, 6.916, 9.87], [-1.935, 6.916, 9.87], [0.0, 9.4, 11.23], [-0.0, 3.93, 11.23], [-1.935, 8.212, 11.972], [1.935, 8.212, 11.972], [-1.934, 5.558, 12.126], [1.934, 5.558, 12.126], [-0.0, 1.89, 13.398], [-0.0, 7.364, 13.397], [-0.0, 4.471, 13.466], [0.0, 9.944, 13.465], [-1.934, 6.471, 14.394], [1.934, 6.471, 14.394], [1.935, 4.118, 14.936], [-1.935, 4.118, 14.936], [-0.0, 2.714, 15.646], [-0.0, 8.186, 15.646], [-0.0, 10.907, 16.177], [-0.0, 5.436, 16.178], [-1.934, 6.73, 16.917], [1.934, 6.73, 16.916], [-1.934, 3.69, 17.327], [1.933, 3.69, 17.326], [-0.0, 1.898, 18.211], [-0.0, 7.373, 18.21], [-0.0, 9.847, 18.526], [-0.0, 4.372, 18.532], [-1.934, 5.629, 19.301], [1.934, 5.629, 19.3], [-1.935, 2.88, 19.923], [1.935, 2.88, 19.923], [-0.0, 1.644, 20.705], [-0.0, 7.106, 20.7], [-0.0, 10.138, 20.992], [-0.0, 4.663, 20.996], [-1.935, 6.425, 21.931], [1.934, 6.425, 21.931], [-1.936, 3.989, 22.226], [1.936, 3.989, 22.226], [-0.0, 2.734, 22.993], [-0.0, 8.204, 22.99], [-0.0, 10.927, 23.612], [-0.001, 5.46, 23.619], [-1.933, 6.726, 24.381], [1.932, 6.727, 24.38], [-1.934, 3.697, 24.726], [1.933, 3.696, 24.725], [-0.0, 1.924, 25.598], [-0.0, 7.405, 25.611], [-0.0, 9.822, 25.912], [-0.0, 4.347, 25.913], [-1.939, 5.646, 26.685], [1.938, 5.646, 26.684]]}}], "run_times": ["structure search with the learned potential PET-MAD, 4 runs (104 to 202 atoms): 405 to 1,049 s each on 16 vCPUs (AMD EPYC).", "r²SCAN relaxation in our DFT code (112 atoms): 246 s on 16 vCPUs (Intel Xeon).", "r²SCAN single point in our DFT code (112 atoms): 559 s on 16 vCPUs (Intel Xeon)."]}